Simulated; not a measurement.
{"formula": "BiFeO3", "space_group": "Pnma", "property": "orbital make-up of the electronic states", "method": {"name": "r²SCAN+U (U = 2.5 eV on Fe), with Löwdin's projections of the states", "program": "our DFT code", "known_error": "In our tests on eleven compounds of Cr to Ni, VASP's U, which acts on other orbitals than our DFT code's, gave the d states 1 to 9 points more of the valence edge, in one made the lowest empty state another band's, and moved the d states' centre up by up to 0.4 eV and the anion's p down by up to 0.6 in the five where those were compared, while another choice of orbitals often changes a share by 10 to 60% of itself."}, "notes": ["Our DFT code projects the states on free atoms' orbitals, made orthogonal by Löwdin's method, and our own script averages over energy, so counts and shares are approximate.", "A shell's centre is the mean energy of the middle 80% of its filled states, over all its element's atoms, and its marks are the means around their 10% and 90% points. Its count includes its share of the bonds, so a formally empty shell has one too.", "What a shell has below the lowest energy that is counted, as in the 2s bands of N, O and F, is left out, so its count can be short.", "Energies are from the valence-band top, and states are counted down to −12 eV, or −17 for Bi 6s. A shell may have gaps between its marks, so its centre is a mean and needn't be a level. Weight in a distant band can pull a mark far out, and the centre too.", "The U lowers the filled states of the shell that it acts on and raises the empty ones, so these figures depend on its size.", "The shares of the highest filled and the lowest empty state are means over any states that are degenerate with them. Those within 0.3 eV can differ, since a flatter band nearby can outweigh that state.", "The rest of the states lies in shells that aren't named, such as most elements' outer s, or in no orbital, as between the atoms. Most metals' empty p shells aren't projected on, so their neighbours' counts and shares take in part of that weight.", "These states are calculated without spin–orbit coupling, which would split Bi 6p.", "The remaining notes are on the crystal's structure and ground state.", "A real form can lie above another if it is made at high pressure or temperature. DFT can also misrank two forms, as r²SCAN puts rutile above anatase, and hcp Co above bcc.", "In our tests on oxides, the gap in r²SCAN with a U missed measured ones by 0.5 eV on average, and was about as often too wide as too narrow.", "With spin–orbit coupling a gap in r²SCAN+U is usually too narrow, so it needn't be nearer the real one than the gap without.", "r²SCAN+U can choose the wrong magnetic order, or give one to a crystal that really has none."], "values": {"filled_shells": {"Bi 6s": {"electrons_per_atom": 1.8, "centre_eV": -8.49, "lower_mark_eV": -10.2, "upper_mark_eV": -0.7}, "Bi 6p": {"electrons_per_atom": 1.3, "centre_eV": -4.0, "lower_mark_eV": -6.0, "upper_mark_eV": -2.2}, "Fe 3d": {"electrons_per_atom": 5.7, "centre_eV": -5.85, "lower_mark_eV": -7.0, "upper_mark_eV": -1.8}, "O 2p": {"electrons_per_atom": 5.1, "centre_eV": -2.92, "lower_mark_eV": -5.9, "upper_mark_eV": -0.8}}, "shares_within_0.3_eV_of_the_valence_band_top_percent": {"O 2p": 77, "Bi 6s": 14, "Fe 3d": 7, "Bi 6p": 1, "the rest": 2}, "shares_within_0.3_eV_of_the_conduction_band_bottom_percent": {"Fe 3d": 88, "O 2p": 6, "Bi 6p": 4, "the rest": 1}, "shares_of_the_highest_filled_state_percent": {"O 2p": 78, "Bi 6s": 15, "Fe 3d": 5, "the rest": 2}, "shares_of_the_lowest_empty_state_percent": {"Fe 3d": 84, "Bi 6p": 11, "O 2p": 2, "the rest": 2}}, "structure": {"cell": {"a": 5.663, "b": 7.81, "c": 5.437}, "sites": [["Bi", "4c", 0.0484, 0.25, 0.4916], ["Fe", "4a", 0, 0, 0], ["O", "4c", 0.4719, 0.25, 0.5961], ["O", "8d", 0.1989, 0.5462, 0.6946]], "relaxed_in": "r²SCAN+U (U = 2.5 eV on Fe)", "starting_structure": "a calculated one from the Materials Project"}, "ground_state": {"method": "r²SCAN+U", "program": "our DFT code", "energy_above_hull_meV_per_atom": 23, "magnetic_order": "antiferromagnetic"}, "notes_on_the_results": {"notes": ["The remaining notes are on the crystal's structure and ground state.", "Another structure of this formula, a measured one (COD 2102909) in space group R3c, lies 19 meV per atom below the crystal."]}, "run_times": {"this_property": ["Our DFT code, r²SCAN+U single point with density of states (20 atoms, 100 k-points, 700-point k-mesh for the density of states, spin-polarised): 2.3 min on 16 vCPUs (Intel Xeon)."]}}